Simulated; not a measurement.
{"formula": "ScTi2O5", "space_group": "Cc", "property": "Bader charges", "method": {"name": "r²SCAN+U (U = 1.4 eV on Ti), with Bader's analysis of the density", "program": "our DFT code", "known_error": "In our tests on over 100 crystals, our DFT code's and VASP's mean charges of an element differed by 0.01 e in the median, and by about 0.3 e at most, in perchlorates, where our DFT code's match a calculation with all the electrons."}, "notes": ["Sites are numbered by element in the order of the structure's list, and are given only where an element's atoms differ by 0.05 e or more.", "A Bader charge is not an oxidation state: in a salt it's usually smaller, and in an alloy it also counts how the atoms share the space.", "Our own script averages the atoms' charges, and gives any maximum of the density on a bond between two like atoms of a non-metal or metalloid to those atoms.", "The remaining notes are on the crystal's structure and ground state.", "r²SCAN+U can choose the wrong magnetic order, or give one to a crystal that really has none.", "A U can give moments to a compound with one d electron that really has none, as it does the metal SrVO₃, and VO₂, whose ions really pair.", "With a U, an order of the d orbitals can distort a crystal far more than it really does."], "structure": {"cell": {"a": 10.246, "b": 5.257, "c": 7.182, "beta": 111.27}, "sites": [["Sc", "4a", 0, 0.0037, 0], ["Ti", "4a", 0.1308, 0.4928, 0.2175], ["Ti", "4a", 0.3664, 0.0014, 0.7769], ["O", "4a", 0.0739, 0.3414, 0.9331], ["O", "4a", 0.1972, 0.1568, 0.6645], ["O", "4a", 0.3073, 0.3276, 0.3299], ["O", "4a", 0.4158, 0.1449, 0.0501], ["O", "4a", 0.493, 0.2875, 0.7489]], "relaxed_in": "r²SCAN+U (U = 1.4 eV on Ti)", "starting_structure": "a calculated one from the Alexandria database"}, "values": {"mean_charges_e": {"Sc": 2.11, "Ti": 2.22, "O": -1.31}, "charges_of_unlike_sites_e": {"Ti1": 2.08, "Ti2": 2.35, "O1": -1.34, "O2": -1.26, "O3": -1.28, "O4": -1.32, "O5": -1.35}, "mean_basin_volumes_Å3": {"Sc": 8.4, "Ti": 7.7, "O": 13.3}}, "ground_state": {"method": "r²SCAN+U", "program": "our DFT code", "energy_above_hull_meV_per_atom": 18, "magnetic_order": "ferromagnetic"}, "notes_on_the_results": {"notes": ["The remaining notes are on the crystal's structure and ground state.", "The crystal's relaxation began in space group C2/c with 16 atoms in the primitive cell, and didn't keep that symmetry."]}, "run_times": {"this_property": ["Our DFT code, r²SCAN+U single point with Bader charges (16 atoms, 245 k-points, spin-polarised): 38 s on 16 vCPUs (AMD EPYC)."]}}